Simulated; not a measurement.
{"formula": "LaNiRhSbP", "space_group": "P4/nmm", "property": "surface energy and work function", "of": {"face": "(1 0 0)", "termination": "LaNiRhSbP, with LaNiRhSbP at 2.18 Å beneath it as cut"}, "method": {"name": "r²SCAN on a slab", "program": "dft", "known_error": "In our r²SCAN tests, work functions were 0.2 eV too low on average and up to 0.7 (37 faces of 16 crystals), and five elements' mean surface energies within 21% of measurement; compounds' are untested."}, "notes": ["The slab has no spin, so any moment that Ni would take up at the face is left out.", "The surface stress is rough: in our test on one face of a metal, it went from 0.8 to 1.9 N/m with the mesh and the thickness.", "The slab is bare and stoichiometric. A learned potential (PET-OMat) chose its cut and starting positions, from which r²SCAN relaxed it. A reconstruction may have been missed, and no other thickness was tried.", "The values leave out spin–orbit coupling."], "structure": {"origin_choice": 2, "cell": {"a": 4.363, "c": 9.882}, "sites": [["La", "2c", 0.25, 0.25, 0.2675], ["Ni", "2a", 0.75, 0.25, 0], ["Rh", "2c", 0.25, 0.25, 0.5947], ["Sb", "2c", 0.25, 0.25, 0.8681], ["P", "2b", 0.75, 0.25, 0.5]], "relaxed_in": "r²SCAN", "starting_structure": "a calculated one from the Open Quantum Materials Database", "slab": {"atoms": 30, "thickness_A": 13.1, "surface_cell": {"a": 4.36, "b": 9.88, "gamma": 90.0}}}, "values": {"surface_energy_J_per_m2": 1.15, "work_function_eV": 4.04, "tensile_surface_stress_averaged_over_directions_N_per_m": 2.2, "outer_atoms_move_out_from_slab_middle_A": {"La": -0.16, "Ni": -0.41, "Rh": -0.05, "Sb": 0.21, "P": 0.14}}, "ground_state": {"method": "r²SCAN", "program": "dft", "energy_above_hull_meV_per_atom": 23, "magnetic_order": "none"}, "notes_on_the_results": {"notes": ["The cut breaks 9.3 La–Rh (3.37 Å), 9.3 La–Sb (3.36 Å), 4.6 La–Ni (3.43 Å), 4.6 La–P (3.17 Å), 4.6 Ni–Sb (2.54 Å) and 4.6 Rh–P (2.37 Å) bonds per nm², besides 4.6 Ni–Ni (3.09 Å) contacts, for the two new faces together."]}, "run_times": {"this_property": ["The learned potential PET-OMat, first guess at the structure, which DFT may not use (10 atoms): 9 s on 4 vCPUs (AMD EPYC).", "The learned potential PET-OMat, screening and relaxations of candidate slabs, 4 runs (at most 112 atoms): from 41 s (1 face) to 5.8 min (13 faces) on 16 vCPUs, summing to 8.0 min.", "r²SCAN relaxation in a fixed cell, 5 runs (cell with vacuum): from 3.9 min (30 atoms, 36 k-points, 4 steps) to 22 min (40 atoms, 45 k-points, 6 steps) on 16 vCPUs, summing to 60 min.", "r²SCAN single point, 9 runs: from 33 s (10 atoms, 1,170 k-points) to 5.9 min (40 atoms, 91 k-points, cell with vacuum) on 16 vCPUs, summing to 17 min.", "Together these used 23 vCPU-hours.", "These runs were for 5 cuts of its faces together."]}}